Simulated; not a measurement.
{"material": "amorphous SiO₂/largely crystalline HfO₂ with an oxide layer of 75% Mg and 25% Y", "family": "dipole layers between amorphous silica and largely crystalline hafnia", "design": {"dopant": "Mg", "codopant": "Y", "share": 25}, "added_cations_1e14_per_cm2": {"Mg": 5.44, "Y": 1.81}, "method": "Learned potentials made this structure. NEP89 quenched the two films, and PET-MAD relaxed them, and then, with every mass set to 25 u, melted the middle of the stack at 5000 K, held it at 3200 K for 4.5 ps, cooled it to 1400 K in 9 ps and then to 100 K, and relaxed it. r²SCAN at 500 eV (PAW, Γ point, dipole correction) then relaxed it for up to 12 steps, towards 0.12 eV/Å. Atoms tagged 0 stayed where the potentials put them, and those tagged 2 moved as one body. The undoped stacks' and crystalline oxides' values were calculated beforehand in the DFT code, with the same PAW files. A threshold shift is the vacuum step of a blank, which is the same stack with a layer of HfO₂, less this stack's.", "check_against_measurements": "This method missed its check: for six elements, differences between mean shifts were 0.32 V off, where 0.25 was allowed and predicting no change gives 0.44. That supports a large change's direction, and not its size. The other quantities are unchecked. Measured with Y alone, in other stacks: −0.14 V for 0.1 nm of its oxide, and −0.22 V for 0.7 nm (Zheng et al., IEEE Transactions on Electron Devices, 2022).", "limits": "There is no silicon channel, gate metal or fixed charge, and the layer was put at the interface by hand. The potentials have no explicit long-range electrostatics. PET-MAD's energies favour large dipoles more than r²SCAN's do, so it probably exaggerates differences between layers. The slab's free faces can set its gap. The melt's height is fixed by an assumed volume for each oxide, which the added thickness mostly repeats.", "note": "This is one small glass. Its step scatters from glass to glass by 0.6 to 1.2 V, depending on the layer, so only the mean of many is a prediction. A state's shares are as the DFT code divides it among the atoms, and another division would give other shares.", "zero_of_the_shifts": "The blank only adds HfO₂ to HfO₂, which should shift nothing, yet its vacuum step lies 0.26 ± 0.05 V from that of the stack with no layer, for an unknown cause. So the zero of these shifts is unsure by about that much, and those from the blank were mostly more negative than the measured ones.", "threshold_shift_of_all_cells_V": {"mean": -0.3, "standard_error": 0.068, "cells": 128, "mean_from_the_stack_with_no_layer": -0.035}, "r2SCAN": {"vacuum_step_hafnia_less_silica_eV": 1.368, "slab_gap_eV": 3.778, "highest_filled_state_shares": {"Si": 0.0, "O": 0.95, "Hf": 0.04, "Mg": 0.0, "Y": 0.0}, "lowest_empty_state_shares": {"Si": 0.22, "O": 0.67, "Hf": 0.01, "Mg": 0.09, "Y": 0.01}, "threshold_shift_V": -1.764, "largest_force_left_eV_per_angstrom": 0.11, "dopants": {"Mg": {"effective_coordination_number": 3.83, "oxygen_bond_angstrom": 2.016, "share_of_its_oxygens_on_Si": 0.71, "share_of_its_oxygens_on_Hf": 0.38}, "Y": {"effective_coordination_number": 4.97, "oxygen_bond_angstrom": 2.228, "share_of_its_oxygens_on_Si": 0.64, "share_of_its_oxygens_on_Hf": 0.45}}, "Si_O_Si_bridges": 37, "oxygens_on_one_Si": 22, "O_O_bonds": 0}, "structure_from_the_learned_potentials": {"cell_angstrom": [10.5, 10.5, 29.0], "elements": "Si O O Si Si Si Si O O Si Si O Si O O O O O O Si O O Si O O O O Si O Si O Si O O O O O O Si O O O Si O Si O Si Si O Si O Si Si O O Si O O O O O O O Si O Si O O O O O O O O O O Hf O O O O O O Hf Hf O Hf Hf Hf Hf O Hf O O Hf Hf Hf O O O O O O Hf Hf O O O O O O O Hf O O Hf O O O O O Hf O Hf O O O O O O O Hf O Hf O Hf Hf O O O Hf O Hf Hf Mg O O O Mg Mg O Y Y O O Mg Mg Mg O O O", "tags": "11100111110010101000110110011010100010101011100001110010100110110111010111121121121111111211121121112122112111212211122121112212122112112111221111111111111111111", "positions_angstrom": [[1.073, 4.213, 14.723], [0.345, 4.98, 11.45], [1.464, 7.848, 12.52], [3.596, 3.694, 6.461], [5.059, 10.08, 8.281], [4.405, 10.14, 16.279], [2.102, 6.813, 13.595], [8.151, 0.634, 11.288], [10.127, 3.588, 14.138], [1.371, 9.5, 12.436], [6.963, 6.134, 8.048], [6.933, 4.547, 8.339], [9.768, 0.534, 11.064], [4.485, 0.013, 5.071], [5.616, 6.137, 11.438], [4.47, 0.942, 7.585], [4.318, 1.553, 11.822], [0.477, 1.61, 7.728], [4.698, 9.013, 7.133], [1.615, 8.083, 6.92], [5.8, 6.016, 15.16], [10.277, 6.028, 9.214], [4.222, 6.594, 6.414], [8.37, 6.089, 11.26], [8.906, 3.914, 9.948], [10.227, 4.294, 7.07], [6.672, 10.283, 8.448], [4.117, 6.885, 11.611], [6.287, 0.154, 13.606], [5.058, 1.201, 6.068], [8.026, 1.988, 14.063], [3.952, 9.093, 5.669], [9.793, 10.405, 9.497], [4.401, 7.62, 5.133], [2.312, 8.982, 5.711], [0.42, 6.954, 6.848], [1.545, 10.054, 13.928], [8.428, 6.353, 7.346], [3.046, 3.29, 9.301], [5.656, 6.439, 7.156], [0.119, 1.825, 11.277], [4.059, 3.789, 8.009], [3.556, 0.646, 10.733], [2.977, 1.7, 9.593], [7.491, 3.371, 9.335], [4.502, 2.638, 5.617], [7.608, 0.792, 7.549], [0.862, 3.185, 7.545], [8.03, 2.126, 8.42], [6.977, 6.883, 10.97], [2.167, 3.389, 13.786], [9.564, 5.251, 10.527], [9.959, 5.845, 7.586], [2.048, 3.235, 6.445], [10.352, 9.768, 11.914], [10.395, 0.1, 7.982], [6.95, 7.154, 9.336], [1.39, 3.783, 8.972], [3.802, 5.15, 5.813], [4.53, 10.088, 9.812], [2.402, 10.192, 11.364], [8.996, 0.065, 7.12], [10.455, 8.241, 16.428], [6.026, 4.394, 14.868], [0.916, 9.347, 7.721], [8.698, 3.168, 14.876], [3.208, 4.138, 10.639], [6.468, 2.963, 10.456], [6.688, 1.162, 6.232], [5.358, 3.719, 13.548], [2.917, 7.122, 7.329], [1.026, 8.517, 19.142], [7.04, 8.362, 11.611], [1.658, 3.455, 19.291], [9.427, 5.673, 16.799], [6.86, 0.305, 23.929], [6.482, 6.698, 18.946], [6.49, 2.094, 19.096], [8.79, 6.081, 22.289], [9.568, 2.672, 18.916], [5.619, 3.322, 16.022], [10.054, 4.041, 21.548], [5.141, 0.073, 17.678], [5.978, 8.825, 13.575], [9.934, 7.329, 18.139], [7.697, 4.502, 14.718], [9.465, 1.097, 17.477], [5.19, 3.31, 18.048], [0.284, 2.436, 20.562], [5.388, 5.881, 22.799], [0.41, 5.652, 18.864], [5.702, 2.314, 21.061], [7.841, 7.545, 17.631], [3.701, 9.472, 22.757], [2.736, 1.015, 18.393], [10.41, 6.005, 20.948], [7.727, 7.659, 21.583], [9.81, 0.303, 15.576], [3.964, 0.839, 15.356], [1.026, 0.777, 17.282], [6.773, 4.882, 23.773], [3.255, 5.925, 12.749], [0.493, 7.582, 22.053], [5.62, 9.924, 22.739], [3.024, 8.284, 18.828], [6.762, 8.56, 19.843], [7.534, 2.748, 21.84], [6.242, 6.236, 20.959], [4.04, 2.254, 19.811], [3.668, 7.523, 20.469], [2.112, 2.544, 21.674], [8.445, 5.674, 19.566], [2.865, 0.616, 21.502], [6.186, 7.952, 22.909], [3.992, 4.739, 18.931], [4.023, 6.819, 16.131], [3.354, 2.667, 17.34], [6.506, 0.337, 21.122], [4.746, 4.168, 21.776], [6.694, 4.772, 17.967], [3.634, 6.613, 23.301], [3.015, 4.114, 20.739], [4.42, 8.221, 12.451], [6.904, 10.418, 18.881], [8.669, 9.338, 22.2], [10.013, 0.873, 21.644], [3.485, 4.924, 16.019], [9.025, 2.468, 23.878], [9.356, 7.783, 20.134], [1.961, 5.707, 21.267], [4.581, 1.359, 22.326], [8.761, 4.386, 18.139], [7.652, 0.324, 17.023], [8.303, 0.997, 22.76], [8.829, 2.897, 16.468], [10.356, 9.47, 20.815], [8.427, 4.124, 22.974], [9.004, 10.426, 19.152], [1.35, 0.829, 19.856], [3.514, 10.137, 19.754], [2.584, 7.74, 22.057], [1.579, 9.671, 21.805], [1.002, 9.792, 15.806], [2.168, 4.728, 17.741], [0.567, 3.238, 12.332], [2.944, 9.611, 17.028], [7.733, 8.55, 14.487], [2.707, 7.607, 14.845], [7.935, 0.094, 14.969], [1.847, 5.626, 10.265], [4.884, 7.415, 17.909], [6.504, 1.916, 12.362], [8.012, 6.794, 15.601], [3.237, 6.943, 10.308], [1.028, 5.75, 14.205], [7.555, 9.64, 10.238], [3.682, 2.747, 15.375], [3.739, 3.776, 12.456], [1.064, 3.904, 16.276], [2.451, 6.755, 17.522], [5.026, 8.83, 15.48]]}, "structure_after_r2SCAN": {"cell_angstrom": [10.5, 10.5, 29.0], "elements": "Si O O Si Si Si Si O O Si Si O Si O O O O O O Si O O Si O O O O Si O Si O Si O O O O O O Si O O O Si O Si O Si Si O Si O Si Si O O Si O O O O O O O Si O Si O O O O O O O O O O Hf O O O O O O Hf Hf O Hf Hf Hf Hf O Hf O O Hf Hf Hf O O O O O O Hf Hf O O O O O O O Hf O O Hf O O O O O Hf O Hf O O O O O O O Hf O Hf O Hf Hf O O O Hf O Hf Hf Mg O O O Mg Mg O Y Y O O Mg Mg Mg O O O", "tags": "11100111110010101000110110011010100010101011100001110010100110110111010111121121121111111211121121112122112111212211122121112212122112112111221111111111111111111", "positions_angstrom": [[1.33, 4.247, 14.66], [0.428, 4.993, 11.417], [1.571, 7.887, 12.506], [3.596, 3.694, 6.461], [5.059, 10.08, 8.281], [4.736, 10.226, 16.157], [2.267, 6.892, 13.596], [8.252, 0.695, 11.276], [10.399, 3.597, 14.08], [1.488, 9.542, 12.402], [6.963, 6.134, 8.048], [6.933, 4.547, 8.339], [9.862, 0.577, 11.067], [4.485, 0.013, 5.071], [5.727, 6.195, 11.434], [4.47, 0.942, 7.585], [4.444, 1.551, 11.796], [0.477, 1.61, 7.728], [4.698, 9.013, 7.133], [1.615, 8.083, 6.92], [6.139, 6.105, 15.032], [10.296, 6.053, 9.195], [4.222, 6.594, 6.414], [8.446, 6.077, 11.227], [8.966, 3.918, 9.904], [10.227, 4.294, 7.07], [6.672, 10.283, 8.448], [4.263, 7.01, 11.594], [6.529, 0.172, 13.578], [5.058, 1.201, 6.068], [8.297, 2.005, 13.96], [3.952, 9.093, 5.669], [9.811, 10.392, 9.502], [4.401, 7.62, 5.133], [2.312, 8.982, 5.711], [0.42, 6.954, 6.848], [1.802, 10.126, 13.841], [8.428, 6.353, 7.346], [3.041, 3.322, 9.306], [5.656, 6.439, 7.156], [0.238, 1.861, 11.203], [4.059, 3.789, 8.009], [3.633, 0.676, 10.729], [3.022, 1.741, 9.614], [7.526, 3.388, 9.337], [4.502, 2.638, 5.617], [7.608, 0.792, 7.549], [0.862, 3.185, 7.545], [8.03, 2.126, 8.42], [7.086, 6.91, 10.932], [2.4, 3.472, 13.662], [9.643, 5.239, 10.502], [9.959, 5.845, 7.586], [2.048, 3.235, 6.445], [10.448, 9.822, 11.935], [10.395, 0.1, 7.982], [6.982, 7.164, 9.309], [1.39, 3.783, 8.972], [3.802, 5.15, 5.813], [4.558, 10.097, 9.802], [2.455, 10.209, 11.274], [8.996, 0.065, 7.12], [10.788, 8.262, 16.338], [6.315, 4.478, 14.774], [0.916, 9.347, 7.721], [8.96, 3.183, 14.785], [3.229, 4.195, 10.626], [6.521, 3.006, 10.477], [6.688, 1.162, 6.232], [5.584, 3.809, 13.473], [2.917, 7.122, 7.329], [1.472, 8.524, 19.023], [7.215, 8.395, 11.536], [2.126, 3.452, 19.19], [9.812, 5.663, 16.69], [7.354, 0.292, 23.809], [6.862, 6.694, 18.837], [6.984, 2.103, 18.991], [9.284, 6.068, 22.169], [10.033, 2.679, 18.791], [5.964, 3.376, 15.909], [10.548, 4.028, 21.428], [5.499, 0.242, 17.511], [6.257, 8.849, 13.524], [10.322, 7.3, 18.046], [7.989, 4.532, 14.602], [9.852, 1.103, 17.369], [5.626, 3.288, 17.95], [0.755, 2.429, 20.441], [5.881, 5.868, 22.678], [0.869, 5.656, 18.747], [6.193, 2.321, 20.956], [8.23, 7.538, 17.517], [4.194, 9.46, 22.637], [3.167, 1.05, 18.264], [10.908, 5.991, 20.842], [8.22, 7.646, 21.463], [10.189, 0.317, 15.476], [4.216, 0.901, 15.235], [1.412, 0.779, 17.198], [7.266, 4.87, 23.653], [3.405, 6.032, 12.707], [0.986, 7.569, 21.933], [6.114, 9.911, 22.618], [3.466, 8.309, 18.729], [7.209, 8.546, 19.724], [8.028, 2.735, 21.719], [6.726, 6.215, 20.836], [4.53, 2.263, 19.685], [4.157, 7.524, 20.338], [2.606, 2.531, 21.554], [8.885, 5.705, 19.402], [3.358, 0.603, 21.381], [6.679, 7.939, 22.789], [4.448, 4.753, 18.802], [4.349, 6.886, 16.016], [3.742, 2.739, 17.242], [6.999, 0.324, 21.002], [5.24, 4.155, 21.656], [7.095, 4.765, 17.861], [4.127, 6.6, 23.181], [3.502, 4.096, 20.632], [4.618, 8.327, 12.427], [7.328, 10.418, 18.785], [9.162, 9.326, 22.08], [10.506, 0.86, 21.524], [3.829, 4.983, 15.833], [9.518, 2.455, 23.758], [9.829, 7.77, 20.031], [2.454, 5.694, 21.146], [5.074, 1.346, 22.205], [9.156, 4.364, 18.025], [8.041, 0.297, 16.916], [8.796, 0.984, 22.639], [9.131, 2.893, 16.364], [10.849, 9.452, 20.72], [8.92, 4.111, 22.854], [9.404, 10.436, 19.036], [1.842, 0.829, 19.753], [3.997, 10.152, 19.613], [3.077, 7.727, 21.936], [2.072, 9.658, 21.685], [1.375, 9.793, 15.741], [2.589, 4.735, 17.646], [0.805, 3.241, 12.273], [3.33, 9.635, 16.937], [8.045, 8.572, 14.355], [2.913, 7.699, 14.812], [8.307, 0.09, 14.873], [1.964, 5.758, 10.38], [5.295, 7.451, 17.758], [6.634, 1.95, 12.387], [8.417, 6.835, 15.503], [3.376, 7.047, 10.291], [1.22, 5.801, 14.182], [7.695, 9.706, 10.205], [4.0, 2.832, 15.29], [3.947, 3.908, 12.403], [1.433, 3.91, 16.2], [2.871, 6.764, 17.433], [5.315, 8.881, 15.384]]}, "run_times": ["melt and quench of 2 cells with the learned potential PET-MAD, 64 runs (161 atoms): 2,203 to 5,291 s each on 4 vCPUs (AMD EPYC, Intel Xeon).", "r²SCAN relaxation, 128 runs (161 atoms): 107 to 1,640 s each on 16 vCPUs (AMD EPYC, Intel Xeon).", "HSE06 single point, 4 runs (161 atoms): 355 to 599 s each on 16 vCPUs (AMD EPYC)."]}